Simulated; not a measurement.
{"formula": "Cs2PbPdCl6", "space_group": "Fm-3m", "property": "altermagnetism and spin splitting", "method": {"name": "r²SCAN+rVV10", "program": "dft", "known_error": "Its classing of a given order agreed with a second analysis for all 137 antiferromagnets in our tests, so it is as sure as the calculated order and structure."}, "notes": ["In the calculated order, spins are opposed in half of the Pd–Pd pairs at 7.49 Å and in all at 10.59 Å. The real crystal's pattern can be another.", "The values leave out spin–orbit coupling.", "The remaining notes are on the crystal's structure and ground state.", "Without a U, the gap in r²SCAN+rVV10 of a compound with moments on an open d shell can be several times too narrow.", "r²SCAN+rVV10 can choose the wrong magnetic order, or give one to a crystal that really has none."], "values": {"is_altermagnet": false, "largest_spin_moment_within_a_sphere_μB": 1.09}, "structure": {"cell": {"a": 10.586}, "sites": [["Cs", "8c", 0.25, 0.25, 0.25], ["Pb", "4a", 0, 0, 0], ["Pd", "4b", 0.5, 0.5, 0.5], ["Cl", "24e", 0.2636, 0, 0]], "relaxed_in": "r²SCAN+rVV10", "starting_structure": "a calculated one from the Open Quantum Materials Database"}, "ground_state": {"method": "r²SCAN+rVV10", "program": "dft", "energy_above_hull_meV_per_atom": 24, "magnetic_order": "antiferromagnetic"}, "notes_on_the_results": {"notes": ["It isn't an altermagnet, since a translation takes one spin's atoms to the other's, which makes the two spins' bands the same at every k-point. None of the orders that were searched is one."]}}